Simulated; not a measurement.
{"formula": "C16H12Cl4N2", "space_group": "P2_1/c", "property": "refractive index and optical absorption", "method": {"name": "r²SCAN+rVV10 by independent particles, moved to HSE06's gap, without excitons, local fields, phonons or spin–orbit coupling", "program": "dft", "known_error": "In our tests on three crystals of molecules or rare-gas atoms the refractive index was 6 to 9% too high, partly because their relaxed cells are denser than the measured ones."}, "notes": ["Local fields, which are strong in a molecule or a molecular ion, would lower the index most along its bonds, and can halve the birefringence.", "The onsets rest on HSE06's gap, which is too narrow in such crystals, and leave out excitons, which lower a real edge and so take back much of that error, or reverse it. In our two tests, that gap lay 0.3 and 0.4 eV above the measured edge of absorption.", "Coordinates of k are in the reciprocal axes of the conventional cell.", "The remaining notes are on the crystal's structure and ground state.", "In a crystal of molecules, the gap in r²SCAN+rVV10 was typically 35 to 45% narrower than by G₀W₀ in our tests."], "values": {"refractive_index_at_long_wavelengths": 1.93, "electronic_permittivity": 3.71, "refractive_index_at_589_nm": 2.07, "refractive_index_at_589_nm_by_polarisation": {"along b": 1.81, "nearly perpendicular to the ab plane": 1.96, "at 3° from a": 2.39}, "birefringence_at_long_wavelengths": 0.417, "birefringence_at_589_nm": 0.575, "abbe_number": 6.3, "onset_of_direct_absorption_at_1_per_μm_eV": 3.11, "onset_above_band_gap_eV": 0.12, "onset_of_direct_absorption_at_10_per_μm_eV": 3.11, "direct_absorption_at_589_nm_per_μm": 0, "efficiency_of_an_ideal_solar_cell_0.5_μm_thick_by_direct_absorption_percent": 3.0}, "structure": {"cell": {"a": 13.637, "b": 3.852, "c": 14.727, "beta": 99.1}, "sites": [["C", "4e", 0.0788, 0.1627, 0.3621], ["C", "4e", 0.1002, 0.1897, 0.4648], ["C", "4e", 0.1931, 0.1443, 0.0076], ["C", "4e", 0.2054, 0.0429, 0.0999], ["C", "4e", 0.2707, 0.0832, 0.958], ["C", "4e", 0.2923, 0.6141, 0.6408], ["C", "4e", 0.3579, 0.5751, 0.4989], ["C", "4e", 0.3695, 0.6751, 0.5906], ["H", "4e", 0.0052, 0.055, 0.3405], ["H", "4e", 0.084, 0.0817, 0.8311], ["H", "4e", 0.134, -0.0018, 0.3367], ["H", "4e", 0.1456, 0.0855, 0.139], ["H", "4e", 0.2645, 0.1669, 0.8871], ["H", "4e", 0.4178, 0.6213, 0.4601], ["N", "4e", 0.0429, 0.0775, 0.5207], ["Cl", "4e", 0.3034, 0.7394, 0.7547], ["Cl", "4e", 0.4783, 0.8677, 0.6411]], "relaxed_in": "r²SCAN+rVV10", "starting_structure": "a measured one from the Crystallography Open Database"}, "ground_state": {"method": "r²SCAN+rVV10", "program": "dft", "energy_above_hull_meV_per_atom": 313, "magnetic_order": "none"}, "notes_on_the_results": {"notes": ["Every transition is moved up by 0.68 eV, which makes the least direct gap 3.11 eV, as in HSE06. The band gap in HSE06 is 3.00 eV, and without phonons nothing is absorbed between the two.", "The transition across r²SCAN+rVV10's least direct gap, at the zone-boundary point k = (0, 0.5, 0), is allowed: its Kane energy 2|p|²/m is 1.63 eV, as a mean over polarisations. Several states lie at each end, and the Kane energy is summed over those at one end.", "Some polarisation reaches 1 per μm at 3.11 eV, and at 4.02 eV all of them do, a spread of 0.91 eV. The first polarisation lies perpendicular to the bc plane and the last along b, 90° apart. In between, the strongest absorption falls back to 0.67 per μm, at 3.99 eV.", "Up to 10 eV, the mean ε₂, smoothed by 0.1 eV, has 6 peaks, of which the lowest in energy and the most prominent are 5.1 at 3.2 eV, 4.8 at 3.6 eV, 1.3 at 4.5 eV and 4.4 at 5.6 eV.", "Sunlight (AM1.5G) offers 1.9 mA/cm² above the band gap of 3.00 eV, of which a film 500 nm thick on a mirror, with no reflection at its front, absorbs 1.2 by direct transitions. With only the radiative loss of a perfect absorber with that gap, a film's efficiency would be 3.0%.", "The remaining notes are on the crystal's structure and ground state.", "Its volume ends 6% smaller than in the measured structure from which it began. The calculation leaves out thermal and zero-point expansion."]}, "run_times": {"this_property": ["HSE06 single point with band energies (68 atoms, 18 k-points, bands at 7 k-points): 48 s on 32 vCPUs (Intel Xeon).", "r²SCAN+rVV10 single point with independent-particle optics (68 atoms, 24 k-points, 290 bands, k·p interpolation between the k-points): 91 s on 16 vCPUs (Intel Xeon).", "r²SCAN+rVV10 single point with independent-particle optics (68 atoms, 24 k-points, 1 k-point for the optics, 91 empty bands): 43 s on 16 vCPUs (Intel Xeon).", "Together these used 61 vCPU-minutes."]}}